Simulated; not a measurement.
{"series": "A molecule breaks one of a surface atom's bonds (the etchant: H₂O; the proton's relay: none; the surface: Si(100)-(2×1), with one X on each dimer atom; the site: 1; the bond: to *Si (a back bond); the atom's end groups: X₂; the atom's bonds to the solid: 2; the earlier steps: 1 × X₂)", "what_changes": "the halogen X", "about": "These values are gathered from the members' own records, and the series may have further members that aren't given here. A pair of members is compared in the methods that have both. The methods disagree on it if two put it in opposite orders, each by more than any stated margin, and it's otherwise too close to tell if one is within that margin. Signs are counted likewise. A percentage is null where the mean size is within the margin. Agreement between methods doesn't show that they're right.", "quantities": [{"quantity": "the barrier from the lowest earlier minimum on the surface to the saddle, in eV", "methods_and_checks": ["Plane-wave PAW DFT on slabs in VASP 6.6.1, with no zero-point terms. A learned potential proposed the structures, r²SCAN+rVV10 converged them, and any other method is a single point on those. Where 17 saddles from the same search were set against experiments, mostly for small molecules on silicon and metals, r²SCAN+rVV10's energy from the gas was off by 0.38 eV on average (70% of their mean size), and too low in 16. Against seven measured activation energies of eliminations from silanes, halodisilanes and germanes in the gas, r²SCAN+rVV10 with zero-point terms was off by 0.18 eV on average (8%), and missed our mark on the changes between like reactions (0.28 eV off, or about 100% of their mean size). On those molecules ωB97M-V (7%) and CCSD(T) (5%) met our marks. The highest step of one atom's removal didn't predict the measured activation energies of eight whole etches of Si and SiO₂, and missed our mark. Three of those, all by halogens or their atoms, had a stage for which no path to a stable product was found, and the other five were off by 0.8 eV on average (about 80%). These checks, and any counts of repeated searches, are from calculations in our DFT code, another code. The quickest 26 of 28 steps that were searched afresh in both codes had the same sort of outcome, though in one a search found only a part of the path. Their r²SCAN+rVV10 barriers and other energies differed by a mean 0.018 eV (under 2%), and by at most 0.05 eV but for two reaction energies (0.13 and 0.28 eV), whose searches probably found different products. The other 2 weren't compared. RPBE has no dispersion term, so can put a state that dispersion binds, as it does a large adsorbed molecule, far too high. The methods' agreement is therefore also counted without it. A value “on a cluster” is a hybrid's on the slab, corrected to the named method on a cluster that is cut from it, and so isn't independent of that hybrid's."], "members": [{"member": "F", "r²SCAN+rVV10": 1.07, "CCSD(T) on a cluster": 1.18, "HSE06-D3(BJ)": 1.02, "rev-vdW-DF2": 0.99, "RPBE": 1.0, "ωB97M-V on a cluster": 1.09}, {"member": "Cl", "note": "Its own record lists a doubt. It counts from an adsorbed form off the path, and 0.18 eV of it in r²SCAN+rVV10 is only the rise from there to the path's start. Its layer is crowded, and the value includes that strain or its relief.", "r²SCAN+rVV10": 0.42, "CCSD(T) on a cluster": 0.39, "HSE06-D3(BJ)": 0.34, "rev-vdW-DF2": 0.37, "RPBE": 0.31, "ωB97M-V on a cluster": 0.37}, {"member": "Br", "note": "Its own record lists a doubt. One of its site's halogens bridges two atoms. Its layer is crowded, and the value includes that strain or its relief.", "r²SCAN+rVV10": 0.59, "HSE06-D3(BJ)": 0.61, "rev-vdW-DF2": 0.54, "RPBE": 0.9, "ωB97M-V on a cluster": 0.53}], "agreement": {"margin": 0.03, "all methods but CCSD(T) on a cluster and RPBE and ωB97M-V on a cluster": {"on_each_member's_sign": {"agree": 3, "disagree": 0}, "on_each_pair's_order": {"agree": 3, "disagree": 0}}, "all methods": {"on_each_member's_sign": {"agree": 3, "disagree": 0}, "on_each_pair's_order": {"agree": 3, "disagree": 0}}, "HSE06-D3(BJ) against r²SCAN+rVV10": {"on_each_member's_sign": {"agree": 3, "disagree": 0}, "on_each_pair's_order": {"agree": 3, "disagree": 0}, "mean_difference": -0.0367, "mean_absolute_difference_as_percent_of_the_mean_size": 7.2, "mean_absolute_difference_in_changes_between_members_as_percent_of_their_mean_size": 15.4}, "rev-vdW-DF2 against r²SCAN+rVV10": {"on_each_member's_sign": {"agree": 3, "disagree": 0}, "on_each_pair's_order": {"agree": 3, "disagree": 0}, "mean_difference": -0.06, "mean_absolute_difference_as_percent_of_the_mean_size": 8.7, "mean_absolute_difference_in_changes_between_members_as_percent_of_their_mean_size": 4.6}, "RPBE against r²SCAN+rVV10": {"on_each_member's_sign": {"agree": 3, "disagree": 0}, "on_each_pair's_order": {"agree": 3, "disagree": 0}, "mean_difference": 0.0433, "mean_absolute_difference_as_percent_of_the_mean_size": 23.6, "mean_absolute_difference_in_changes_between_members_as_percent_of_their_mean_size": 64.6}, "ωB97M-V on a cluster against r²SCAN+rVV10": {"on_each_member's_sign": {"agree": 3, "disagree": 0}, "on_each_pair's_order": {"agree": 3, "disagree": 0}, "mean_difference": -0.03, "mean_absolute_difference_as_percent_of_the_mean_size": 6.2, "mean_absolute_difference_in_changes_between_members_as_percent_of_their_mean_size": 12.3}, "CCSD(T) on a cluster against r²SCAN+rVV10": {"on_each_member's_sign": {"agree": 2, "disagree": 0}, "on_each_pair's_order": {"agree": 1, "disagree": 0}, "mean_difference": 0.04, "mean_absolute_difference_as_percent_of_the_mean_size": 9.4, "mean_absolute_difference_in_changes_between_members_as_percent_of_their_mean_size": 21.5}}}, {"quantity": "the largest rise on the whole way from the reactants to the products, any desorption included, in eV", "methods_and_checks": ["Plane-wave PAW DFT on slabs in VASP 6.6.1, with no zero-point terms. A learned potential proposed the structures, r²SCAN+rVV10 converged them, and any other method is a single point on those. Where 17 saddles from the same search were set against experiments, mostly for small molecules on silicon and metals, r²SCAN+rVV10's energy from the gas was off by 0.38 eV on average (70% of their mean size), and too low in 16. Against seven measured activation energies of eliminations from silanes, halodisilanes and germanes in the gas, r²SCAN+rVV10 with zero-point terms was off by 0.18 eV on average (8%), and missed our mark on the changes between like reactions (0.28 eV off, or about 100% of their mean size). On those molecules ωB97M-V (7%) and CCSD(T) (5%) met our marks. The highest step of one atom's removal didn't predict the measured activation energies of eight whole etches of Si and SiO₂, and missed our mark. Three of those, all by halogens or their atoms, had a stage for which no path to a stable product was found, and the other five were off by 0.8 eV on average (about 80%). These checks, and any counts of repeated searches, are from calculations in our DFT code, another code. The quickest 26 of 28 steps that were searched afresh in both codes had the same sort of outcome, though in one a search found only a part of the path. Their r²SCAN+rVV10 barriers and other energies differed by a mean 0.018 eV (under 2%), and by at most 0.05 eV but for two reaction energies (0.13 and 0.28 eV), whose searches probably found different products. The other 2 weren't compared. RPBE has no dispersion term, so can put a state that dispersion binds, as it does a large adsorbed molecule, far too high. The methods' agreement is therefore also counted without it. A value “on a cluster” is a hybrid's on the slab, corrected to the named method on a cluster that is cut from it, and so isn't independent of that hybrid's."], "members": [{"member": "F", "r²SCAN+rVV10": 1.07, "CCSD(T) on a cluster": 1.18, "HSE06-D3(BJ)": 1.02, "rev-vdW-DF2": 0.99, "RPBE": 1.0, "ωB97M-V on a cluster": 1.09}, {"member": "Cl", "note": "Its own record lists a doubt. It counts from an adsorbed form off the path, and 0.18 eV of it in r²SCAN+rVV10 is only the rise from there to the path's start. Its layer is crowded, and the value includes that strain or its relief.", "r²SCAN+rVV10": 0.42, "CCSD(T) on a cluster": 0.39, "HSE06-D3(BJ)": 0.34, "rev-vdW-DF2": 0.37, "RPBE": 0.73, "ωB97M-V on a cluster": 0.37}, {"member": "Br", "note": "Its own record lists a doubt. One of its site's halogens bridges two atoms. Its layer is crowded, and the value includes that strain or its relief.", "r²SCAN+rVV10": 0.59, "HSE06-D3(BJ)": 0.61, "rev-vdW-DF2": 0.54, "RPBE": 0.97, "ωB97M-V on a cluster": 0.53}], "agreement": {"margin": 0.03, "all methods but CCSD(T) on a cluster and RPBE and ωB97M-V on a cluster": {"on_each_member's_sign": {"agree": 3, "disagree": 0}, "on_each_pair's_order": {"agree": 3, "disagree": 0}}, "all methods": {"on_each_member's_sign": {"agree": 3, "disagree": 0}, "on_each_pair's_order": {"agree": 2, "disagree": 0, "too_close_to_tell": 1}}, "HSE06-D3(BJ) against r²SCAN+rVV10": {"on_each_member's_sign": {"agree": 3, "disagree": 0}, "on_each_pair's_order": {"agree": 3, "disagree": 0}, "mean_difference": -0.0367, "mean_absolute_difference_as_percent_of_the_mean_size": 7.2, "mean_absolute_difference_in_changes_between_members_as_percent_of_their_mean_size": 15.4}, "rev-vdW-DF2 against r²SCAN+rVV10": {"on_each_member's_sign": {"agree": 3, "disagree": 0}, "on_each_pair's_order": {"agree": 3, "disagree": 0}, "mean_difference": -0.06, "mean_absolute_difference_as_percent_of_the_mean_size": 8.7, "mean_absolute_difference_in_changes_between_members_as_percent_of_their_mean_size": 4.6}, "RPBE against r²SCAN+rVV10": {"on_each_member's_sign": {"agree": 3, "disagree": 0}, "on_each_pair's_order": {"agree": 2, "disagree": 0, "too_close_to_tell": 1}, "mean_difference": 0.207, "mean_absolute_difference_as_percent_of_the_mean_size": 36.5, "mean_absolute_difference_in_changes_between_members_as_percent_of_their_mean_size": 69.2}, "ωB97M-V on a cluster against r²SCAN+rVV10": {"on_each_member's_sign": {"agree": 3, "disagree": 0}, "on_each_pair's_order": {"agree": 3, "disagree": 0}, "mean_difference": -0.03, "mean_absolute_difference_as_percent_of_the_mean_size": 6.2, "mean_absolute_difference_in_changes_between_members_as_percent_of_their_mean_size": 12.3}, "CCSD(T) on a cluster against r²SCAN+rVV10": {"on_each_member's_sign": {"agree": 2, "disagree": 0}, "on_each_pair's_order": {"agree": 1, "disagree": 0}, "mean_difference": 0.04, "mean_absolute_difference_as_percent_of_the_mean_size": 9.4, "mean_absolute_difference_in_changes_between_members_as_percent_of_their_mean_size": 21.5}}}, {"quantity": "the saddle's energy from the gas, in eV", "methods_and_checks": ["Plane-wave PAW DFT on slabs in VASP 6.6.1, with no zero-point terms. A learned potential proposed the structures, r²SCAN+rVV10 converged them, and any other method is a single point on those. Where 17 saddles from the same search were set against experiments, mostly for small molecules on silicon and metals, r²SCAN+rVV10's energy from the gas was off by 0.38 eV on average (70% of their mean size), and too low in 16. Against seven measured activation energies of eliminations from silanes, halodisilanes and germanes in the gas, r²SCAN+rVV10 with zero-point terms was off by 0.18 eV on average (8%), and missed our mark on the changes between like reactions (0.28 eV off, or about 100% of their mean size). On those molecules ωB97M-V (7%) and CCSD(T) (5%) met our marks. The highest step of one atom's removal didn't predict the measured activation energies of eight whole etches of Si and SiO₂, and missed our mark. Three of those, all by halogens or their atoms, had a stage for which no path to a stable product was found, and the other five were off by 0.8 eV on average (about 80%). These checks, and any counts of repeated searches, are from calculations in our DFT code, another code. The quickest 26 of 28 steps that were searched afresh in both codes had the same sort of outcome, though in one a search found only a part of the path. Their r²SCAN+rVV10 barriers and other energies differed by a mean 0.018 eV (under 2%), and by at most 0.05 eV but for two reaction energies (0.13 and 0.28 eV), whose searches probably found different products. The other 2 weren't compared. RPBE has no dispersion term, so can put a state that dispersion binds, as it does a large adsorbed molecule, far too high. The methods' agreement is therefore also counted without it. A value “on a cluster” is a hybrid's on the slab, corrected to the named method on a cluster that is cut from it, and so isn't independent of that hybrid's."], "members": [{"member": "F", "r²SCAN+rVV10": 0.51, "CCSD(T) on a cluster": 0.71, "HSE06-D3(BJ)": 0.57, "rev-vdW-DF2": 0.51, "RPBE": 1.02, "ωB97M-V on a cluster": 0.58}, {"member": "Cl", "note": "Its own record lists a doubt. Its layer is crowded, and the value includes that strain or its relief.", "r²SCAN+rVV10": 0.1, "CCSD(T) on a cluster": 0.31, "HSE06-D3(BJ)": 0.16, "rev-vdW-DF2": 0.1, "RPBE": 0.73, "ωB97M-V on a cluster": 0.17}, {"member": "Br", "note": "Its own record lists a doubt. One of its site's halogens bridges two atoms. Its layer is crowded, and the value includes that strain or its relief.", "r²SCAN+rVV10": 0.35, "HSE06-D3(BJ)": 0.41, "rev-vdW-DF2": 0.34, "RPBE": 0.97, "ωB97M-V on a cluster": 0.32}], "agreement": {"margin": 0.03, "all methods but CCSD(T) on a cluster and RPBE and ωB97M-V on a cluster": {"on_each_member's_sign": {"agree": 3, "disagree": 0}, "on_each_pair's_order": {"agree": 3, "disagree": 0}}, "all methods": {"on_each_member's_sign": {"agree": 3, "disagree": 0}, "on_each_pair's_order": {"agree": 3, "disagree": 0}}, "HSE06-D3(BJ) against r²SCAN+rVV10": {"on_each_member's_sign": {"agree": 3, "disagree": 0}, "on_each_pair's_order": {"agree": 3, "disagree": 0}, "mean_difference": 0.06, "mean_absolute_difference_as_percent_of_the_mean_size": 18.7, "mean_absolute_difference_in_changes_between_members_as_percent_of_their_mean_size": 0.0}, "rev-vdW-DF2 against r²SCAN+rVV10": {"on_each_member's_sign": {"agree": 3, "disagree": 0}, "on_each_pair's_order": {"agree": 3, "disagree": 0}, "mean_difference": -0.00333, "mean_absolute_difference_as_percent_of_the_mean_size": 1.0, "mean_absolute_difference_in_changes_between_members_as_percent_of_their_mean_size": 2.4}, "RPBE against r²SCAN+rVV10": {"on_each_member's_sign": {"agree": 3, "disagree": 0}, "on_each_pair's_order": {"agree": 3, "disagree": 0}, "mean_difference": 0.587, "mean_absolute_difference_as_percent_of_the_mean_size": 183.3, "mean_absolute_difference_in_changes_between_members_as_percent_of_their_mean_size": 29.3}, "ωB97M-V on a cluster against r²SCAN+rVV10": {"on_each_member's_sign": {"agree": 3, "disagree": 0}, "on_each_pair's_order": {"agree": 3, "disagree": 0}, "mean_difference": 0.0367, "mean_absolute_difference_as_percent_of_the_mean_size": 17.7, "mean_absolute_difference_in_changes_between_members_as_percent_of_their_mean_size": 24.4}, "CCSD(T) on a cluster against r²SCAN+rVV10": {"on_each_member's_sign": {"agree": 2, "disagree": 0}, "on_each_pair's_order": {"agree": 1, "disagree": 0}, "mean_difference": 0.205, "mean_absolute_difference_as_percent_of_the_mean_size": 67.2, "mean_absolute_difference_in_changes_between_members_as_percent_of_their_mean_size": 2.4}}}, {"quantity": "the adsorption energy, in eV", "methods_and_checks": ["Plane-wave PAW DFT on slabs in VASP 6.6.1, with no zero-point terms. A learned potential proposed the structures, r²SCAN+rVV10 converged them, and any other method is a single point on those. Where 17 saddles from the same search were set against experiments, mostly for small molecules on silicon and metals, r²SCAN+rVV10's energy from the gas was off by 0.38 eV on average (70% of their mean size), and too low in 16. Against seven measured activation energies of eliminations from silanes, halodisilanes and germanes in the gas, r²SCAN+rVV10 with zero-point terms was off by 0.18 eV on average (8%), and missed our mark on the changes between like reactions (0.28 eV off, or about 100% of their mean size). On those molecules ωB97M-V (7%) and CCSD(T) (5%) met our marks. The highest step of one atom's removal didn't predict the measured activation energies of eight whole etches of Si and SiO₂, and missed our mark. Three of those, all by halogens or their atoms, had a stage for which no path to a stable product was found, and the other five were off by 0.8 eV on average (about 80%). These checks, and any counts of repeated searches, are from calculations in our DFT code, another code. The quickest 26 of 28 steps that were searched afresh in both codes had the same sort of outcome, though in one a search found only a part of the path. Their r²SCAN+rVV10 barriers and other energies differed by a mean 0.018 eV (under 2%), and by at most 0.05 eV but for two reaction energies (0.13 and 0.28 eV), whose searches probably found different products. The other 2 weren't compared. RPBE has no dispersion term, so can put a state that dispersion binds, as it does a large adsorbed molecule, far too high. The methods' agreement is therefore also counted without it. A value “on a cluster” is a hybrid's on the slab, corrected to the named method on a cluster that is cut from it, and so isn't independent of that hybrid's."], "members": [{"member": "F", "r²SCAN+rVV10": -0.56, "CCSD(T) on a cluster": -0.47, "HSE06-D3(BJ)": -0.45, "rev-vdW-DF2": -0.48, "RPBE": 0.01, "ωB97M-V on a cluster": -0.5}, {"member": "Cl", "note": "Its own record lists a doubt. Its layer is crowded, and the value includes that strain or its relief.", "r²SCAN+rVV10": -0.32, "CCSD(T) on a cluster": -0.08, "HSE06-D3(BJ)": -0.17, "rev-vdW-DF2": -0.27, "RPBE": 0.42, "ωB97M-V on a cluster": -0.2}, {"member": "Br", "note": "Its own record lists a doubt. One of its site's halogens bridges two atoms. Its layer is crowded, and the value includes that strain or its relief.", "r²SCAN+rVV10": -0.24, "HSE06-D3(BJ)": -0.21, "rev-vdW-DF2": -0.2, "RPBE": 0.07, "ωB97M-V on a cluster": -0.2}], "agreement": {"margin": 0.03, "all methods but CCSD(T) on a cluster and RPBE and ωB97M-V on a cluster": {"on_each_member's_sign": {"agree": 3, "disagree": 0}, "on_each_pair's_order": {"agree": 2, "disagree": 1}}, "all methods": {"on_each_member's_sign": {"agree": 0, "disagree": 2, "too_close_to_tell": 1}, "on_each_pair's_order": {"agree": 2, "disagree": 1}}, "HSE06-D3(BJ) against r²SCAN+rVV10": {"on_each_member's_sign": {"agree": 3, "disagree": 0}, "on_each_pair's_order": {"agree": 2, "disagree": 1}, "mean_difference": 0.0967, "mean_absolute_difference_as_percent_of_the_mean_size": 25.9, "mean_absolute_difference_in_changes_between_members_as_percent_of_their_mean_size": 37.5}, "rev-vdW-DF2 against r²SCAN+rVV10": {"on_each_member's_sign": {"agree": 3, "disagree": 0}, "on_each_pair's_order": {"agree": 3, "disagree": 0}, "mean_difference": 0.0567, "mean_absolute_difference_as_percent_of_the_mean_size": 15.2, "mean_absolute_difference_in_changes_between_members_as_percent_of_their_mean_size": 12.5}, "RPBE against r²SCAN+rVV10": {"on_each_member's_sign": {"agree": 0, "disagree": 2, "too_close_to_tell": 1}, "on_each_pair's_order": {"agree": 2, "disagree": 1}, "mean_difference": 0.54, "mean_absolute_difference_as_percent_of_the_mean_size": 144.6, "mean_absolute_difference_in_changes_between_members_as_percent_of_their_mean_size": 134.4}, "ωB97M-V on a cluster against r²SCAN+rVV10": {"on_each_member's_sign": {"agree": 3, "disagree": 0}, "on_each_pair's_order": {"agree": 2, "disagree": 0, "too_close_to_tell": 1}, "mean_difference": 0.0733, "mean_absolute_difference_as_percent_of_the_mean_size": 19.6, "mean_absolute_difference_in_changes_between_members_as_percent_of_their_mean_size": 25.0}, "CCSD(T) on a cluster against r²SCAN+rVV10": {"on_each_member's_sign": {"agree": 2, "disagree": 0}, "on_each_pair's_order": {"agree": 1, "disagree": 0}, "mean_difference": 0.165, "mean_absolute_difference_as_percent_of_the_mean_size": 37.5, "mean_absolute_difference_in_changes_between_members_as_percent_of_their_mean_size": 62.5}}}, {"quantity": "the reaction energy, in eV", "methods_and_checks": ["Plane-wave PAW DFT on slabs in VASP 6.6.1, with no zero-point terms. A learned potential proposed the structures, r²SCAN+rVV10 converged them, and any other method is a single point on those. Where 17 saddles from the same search were set against experiments, mostly for small molecules on silicon and metals, r²SCAN+rVV10's energy from the gas was off by 0.38 eV on average (70% of their mean size), and too low in 16. Against seven measured activation energies of eliminations from silanes, halodisilanes and germanes in the gas, r²SCAN+rVV10 with zero-point terms was off by 0.18 eV on average (8%), and missed our mark on the changes between like reactions (0.28 eV off, or about 100% of their mean size). On those molecules ωB97M-V (7%) and CCSD(T) (5%) met our marks. The highest step of one atom's removal didn't predict the measured activation energies of eight whole etches of Si and SiO₂, and missed our mark. Three of those, all by halogens or their atoms, had a stage for which no path to a stable product was found, and the other five were off by 0.8 eV on average (about 80%). These checks, and any counts of repeated searches, are from calculations in our DFT code, another code. The quickest 26 of 28 steps that were searched afresh in both codes had the same sort of outcome, though in one a search found only a part of the path. Their r²SCAN+rVV10 barriers and other energies differed by a mean 0.018 eV (under 2%), and by at most 0.05 eV but for two reaction energies (0.13 and 0.28 eV), whose searches probably found different products. The other 2 weren't compared. RPBE has no dispersion term, so can put a state that dispersion binds, as it does a large adsorbed molecule, far too high. The methods' agreement is therefore also counted without it. A value “on a cluster” is a hybrid's on the slab, corrected to the named method on a cluster that is cut from it, and so isn't independent of that hybrid's."], "members": [{"member": "F", "note": "It's to the lowest product found, which is at another bond or site than the path. The path's own is -1.07 eV in r²SCAN+rVV10.", "r²SCAN+rVV10": -1.12, "HSE06-D3(BJ)": -0.91, "rev-vdW-DF2": -0.95, "RPBE": -0.44}, {"member": "Cl", "note": "Its own record lists a doubt. Its layer is crowded, and the value includes that strain or its relief. It's to the lowest product found. The path's own is -1.63 eV in r²SCAN+rVV10. ", "r²SCAN+rVV10": -1.84, "HSE06-D3(BJ)": -1.61, "rev-vdW-DF2": -1.56, "RPBE": -1.06}, {"member": "Br", "note": "Its own record lists a doubt. One of its site's halogens bridges two atoms. Its layer is crowded, and the value includes that strain or its relief. It's to the lowest product found, which is at another bond or site than the path. The path's own is -1.48 eV in r²SCAN+rVV10.", "r²SCAN+rVV10": -1.6, "HSE06-D3(BJ)": -1.41, "rev-vdW-DF2": -1.34, "RPBE": -0.77}], "agreement": {"margin": 0.03, "all methods but RPBE": {"on_each_member's_sign": {"agree": 3, "disagree": 0}, "on_each_pair's_order": {"agree": 3, "disagree": 0}}, "all methods": {"on_each_member's_sign": {"agree": 3, "disagree": 0}, "on_each_pair's_order": {"agree": 3, "disagree": 0}}, "HSE06-D3(BJ) against r²SCAN+rVV10": {"on_each_member's_sign": {"agree": 3, "disagree": 0}, "on_each_pair's_order": {"agree": 3, "disagree": 0}, "mean_difference": 0.21, "mean_absolute_difference_as_percent_of_the_mean_size": 13.8, "mean_absolute_difference_in_changes_between_members_as_percent_of_their_mean_size": 5.6}, "rev-vdW-DF2 against r²SCAN+rVV10": {"on_each_member's_sign": {"agree": 3, "disagree": 0}, "on_each_pair's_order": {"agree": 3, "disagree": 0}, "mean_difference": 0.237, "mean_absolute_difference_as_percent_of_the_mean_size": 15.6, "mean_absolute_difference_in_changes_between_members_as_percent_of_their_mean_size": 15.3}, "RPBE against r²SCAN+rVV10": {"on_each_member's_sign": {"agree": 3, "disagree": 0}, "on_each_pair's_order": {"agree": 3, "disagree": 0}, "mean_difference": 0.763, "mean_absolute_difference_as_percent_of_the_mean_size": 50.2, "mean_absolute_difference_in_changes_between_members_as_percent_of_their_mean_size": 20.8}}}]}